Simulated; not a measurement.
{"formula": "Mg3VIr4", "space_group": "P4/mmm", "property": "magnetocrystalline anisotropy and orbital moments", "method": {"name": "r²SCAN with spin–orbit coupling, in the projected form, by second variation, summed by tetrahedra", "program": "dft", "known_error": "On 20 ferromagnetic metals in our tests, given their measured structures and orders, it had the measured easy direction for 16 and the anisotropy constant within a factor of two for 10, but another order can reverse its sign. r²SCAN has no unique form for spins that can tilt. On 60 random magnets with small cells, in the DFT code but with smearing, older PAW data and coarser k-meshes, the spin–orbit part in its multicollinear form, which we trust less, differed from the projected form's by a median of 21%, and had the other sign for 6. In the projected form, second variation came within 10% of self-consistent runs for 56 of the 58 of those that had both."}, "notes": ["With so heavy an element, second variation can be a third off a self-consistent result.", "The anisotropy is for 0 K, and includes the dipolar energy. We haven't tested the orbital moments against measurements.", "The remaining notes are on the crystal's structure and ground state.", "r²SCAN can give a metal moments that are too large, or that the real one lacks, and can choose the wrong order."], "caution": "The crystal's structure or ground state is in some doubt; see the notes after the results.", "values": {"anisotropy_constant_MJ_per_m3": 0.54, "anisotropy_energy_meV_per_magnetic_atom": 0.39, "easy_axis": "c", "direction_is_clear_of_the_k_point_error": true, "orbital_moments_μB": {"spins along c": {"V": 0.049}, "spins along a": {"V": 0.041}}}, "structure": {"cell": {"a": 3.045, "c": 12.469}, "sites": [["Mg", "1a", 0, 0, 0], ["Mg", "2g", 0, 0, 0.2467], ["V", "1b", 0, 0, 0.5], ["Ir", "2h", 0.5, 0.5, 0.1243], ["Ir", "2h", 0.5, 0.5, 0.3839]], "relaxed_in": "r²SCAN", "starting_structure": "a calculated one from the Alexandria database"}, "ground_state": {"method": "r²SCAN", "program": "dft", "energy_above_hull_meV_per_atom": 74, "magnetic_order": "antiferromagnetic", "kind_of_order_is_decided_in_this_method": false}, "notes_on_the_results": {"notes": ["In the calculated order, spins are parallel out to 12.18 Å, and opposed in all of the V–V pairs at 12.47 Å and in none at 12.55 Å. The real crystal's pattern can be another.", "Spin–orbit coupling is added to the collinear state by second variation. In r²SCAN the spin moments within atomic spheres are V ±0.54 μB.", "The easy axis is c. Spins at right angles to it, along a, cost 0.390 meV per magnetic atom more, so K = 0.54 MJ/m³, to within about 0.03 from the k-points and how they are summed.", "In meV per magnetic atom, the energy along a less that along c is made of +0.44 from spin–orbit coupling in second variation with smearing, −0.04 from removing the smearing and +0.00 from the dipolar fields between the atoms (without a sample's shape). Half the change in each element's spin–orbit energy is Mg +0.00, V +0.01, Ir +0.56. That splits what two elements cause together equally between them, and would add up to the first part if second order were exact.", "Orbital moments are means over a site's atoms, projected on orthogonalised (Löwdin) atomic orbitals, in second variation, and positive where parallel to the atom's spin.", "The dipolar part is summed over the spin density of the run without spin–orbit coupling. It leaves out each atom's field on itself, taking an atom to be all the points that lie nearest to it.", "In its projected form, r²SCAN sees the spin density only along the direction that is being tested, so a tilt of the spins away from that direction has no exchange field.", "The finest k-mesh has 1,296 points. The directions' energies are summed on it by tetrahedra, which have no smearing but converge more slowly with the k-mesh. The density, the spin and orbital moments and the elements' shares have a Gaussian smearing of 0.1 eV. The PAW data and the cutoff, of 627 eV, are the defaults of the DFT code.", "The remaining notes are on the crystal's structure and ground state.", "The crystal lies 74 meV per atom above another structure of this formula, one built by analogy with a form of UMg₃Ir₄, in space group P4/mmm too but with its atoms arranged differently.", "The magnetic order is undecided, since the lowest states are too close to rank with confidence."]}, "run_times": {"this_property": ["r²SCAN single point (16 atoms, 162 k-points, spin-polarised): 37 s on 8 vCPUs (Intel Xeon).", "NumPy and SciPy, dipolar sum over the spin density: 6 s on 8 vCPUs (Intel Xeon).", "r²SCAN single point with force-theorem magnetic anisotropy, continued from the converged state, 2 runs (16 atoms, 162 k-points, spin-polarised): 89 s and 5.3 min (1,296-point k-mesh for the non-self-consistent bands) on 8 vCPUs (Intel Xeon).", "Together these used 60 vCPU-minutes."]}}